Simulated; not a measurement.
{"formula": "RbNbO3", "space_group": "P4mm", "property": "point defect", "of": {"defect": "N on O's site", "site": ["O", "2c", 0.5, 0, 0.5974]}, "method": {"name": "r²SCAN supercell at one k-point, searched from several starting structures in PBEsol, relaxed in VASP, given its energies by single points in our DFT code, corrected for its size, and set against HSE06's band edges", "program": "VASP 6.6.1 for the supercells' structures, with our DFT code for their energies, our DFT code for the band edges and the permittivity, our DFT code for the search for higher spins, and pydefect 0.10.1 for the correction", "known_error": "Twenty-four acceptors' levels were 0.26 eV from measured ones on average, and mostly too deep; formation energies were 0.5 eV off for Schottky and Frenkel pairs, nearly all in halides, and a like calculation of neutral oxygen vacancies was 0.8 eV off. All those tests but the oxygen vacancies' had VASP's energies for the supercells, and not our DFT code's. For those energies the cells weren't relaxed again in our DFT code, which would usually change the energies only slightly. A capture's relaxation and emission peak are more sensitive to that."}, "notes": ["The remaining notes are on the crystal's structure and ground state.", "The measured crystal that matches it was made under high pressure, and may be only metastable at normal pressure.", "A real form can lie above another if it is made at high pressure or temperature. DFT can also misrank two forms, as r²SCAN puts rutile above anatase, and hcp Co above bcc.", "The gap in r²SCAN is typically 20 to 30% too narrow, by our tests."], "caution": "Some of these results are doubtful; see the notes after them.", "structure": {"cell": {"a": 3.837, "c": 5.506}, "sites": [["Rb", "1a", 0, 0, 0], ["Nb", "1b", 0.5, 0.5, 0.5083], ["O", "1b", 0.5, 0.5, 0.1854], ["O", "2c", 0.5, 0, 0.5974]], "relaxed_in": "r²SCAN", "starting_structure": "a measured one from the Crystallography Open Database"}, "values": {"host_band_gap_eV": 3.06, "stable_charges": null, "transition_levels": [{"charges": "+3/+2", "above_valence_band_eV": null, "below_conduction_band_eV": null}, {"charges": "+2/+1", "above_valence_band_eV": null, "below_conduction_band_eV": null}, {"charges": "+1/0", "above_valence_band_eV": null, "below_conduction_band_eV": null}, {"charges": "0/-1", "above_valence_band_eV": null, "below_conduction_band_eV": null}], "formation_energy_with_fermi_level_at_valence_band_top_eV": {"+3": null, "+2": null, "+1": null, "0": 2.11, "-1": 3.67}, "formation_energy_with_fermi_level_in_mid_gap_eV": null, "growth_for_these_energies": {"favours_the_defect": "most", "chemical_potentials_from_elements_at_0_K_eV": {"N": -1.03, "O": -3.7}, "in_equilibrium_with": ["N₂ gas at 1000 K and 1 bar", "solid Rb₃NbO₄ from Alexandria", "solid NbN from the Materials Project"]}, "unpaired_electrons": {"+3": null, "+2": null, "+1": 0, "0": 1, "-1": 0}, "capture_of_a_carrier": {"charge_before": -1, "captures": "hole", "zero_phonon_line_eV": 1.55, "relaxation_energy_eV": null, "mean_phonon_energy_meV": null, "huang_rhys_factor": null, "classical_barrier_to_nonradiative_capture_eV": null, "emission_peak_if_radiative_eV": null, "emission_width_at_300_K_eV": null}}, "ground_state": {"method": "r²SCAN", "program": "our DFT code", "energy_above_hull_meV_per_atom": 19, "magnetic_order": "none"}, "notes_on_the_results": {"notes": ["Charges from +3 to −1 were calculated, in a supercell of 50 atoms whose images lie 10.2 Å apart. There, at one mean-value k-point, away from Γ, VASP relaxed 17 defect structures with PBEsol, and then, with r²SCAN, the best at each charge that the defect held. A relaxation stops, often at its first step in the second functional, once it is predicted to gain under 4 meV more in the first or 8 meV in the second, and that gain is counted. One that runs out of steps may have up to 50 meV left. The size correction (after Kumagai and Oba) uses a static permittivity of 6 to 42 by axis. Of two sites it is on the one that is lowest at a charge of −1, by 0.15 eV in PBEsol. Its other charges were started only there, and on another site its levels may differ.", "Aligned by the mean electrostatic potential, HSE06's valence-band top lies 0.70 eV below r²SCAN's, and its conduction-band bottom 0.30 eV above r²SCAN's, whose gap is 2.07 eV with the supercell's settings. Unless it is said below, a deep level stays put while those edges move, so its depth changes by that edge's shift.", "The formation energies and levels are from single points in our DFT code with r²SCAN, at the same k-point, on the structures that VASP relaxed: the perfect cell's and the defect's at charges of +3, +2, +1, 0 and −1, and also as the trapped hole distorts it. The elements' energies are our DFT code's too, as the chemical potentials are. The structures, the spins, the orbitals that decide which states count and the relaxation that follows a capture are VASP's. So are r²SCAN's own gap and band edges above, and the energy by which the perfect crystal traps a carrier, which therefore compares only roughly with the energies here.", "At a charge of −1, it has 2 Nb at 1.93 Å, where O had 2 Nb at 1.98 Å. At a charge of 0, with one unpaired electron and 59% of the atoms' spin on one N, it has 2 Nb at 2.05 Å and 2 Rb at 2.95 Å, where O had 2 Nb at 1.98 Å and 2 Rb at 2.93 Å. At a charge of +2, with one unpaired electron and 86% of the atoms' spin on one N and one O, it has 1 O at 1.36 Å and 1 Nb at 2.07 Å, where O had 2 Nb at 1.98 Å (of which 1 Nb is now 2.29 Å away), and lies 0.4 Å off the site, and one O atom has moved 1.1 Å towards the defect's site. At a charge of +3, with two unpaired electrons and 72% of the atoms' spin on one N and one O, it has 1 O at 1.30 Å, where O had 2 Nb at 1.98 Å (of which 2 Nb are now 2.18 to 2.43 Å away), and lies 0.6 Å off the site, and one O atom has moved 0.9 Å towards the defect's site.", "Where a closed shell's last filled and first empty orbitals lay close in energy and were at least partly localised, our DFT code relaxed it in r²SCAN both without spin and as a triplet. For the charge of +3, where they lay 0.61 eV apart, the triplet was then relaxed in VASP too, and there it lies 0.45 eV lower than the closed shell, and so takes its place. No state with opposed spins and no net moment was sought.", "At a charge of −1 the defect can capture a hole from the valence-band top, which frees 1.55 eV. The energy that the atoms then give to phonons is uncertain, since before they move the captured carrier may lie partly in a band, so it isn't given, and nor is what follows from it. Any error in HSE06's gap passes into these energies. The hole is taken from its band's edge, though by this method it first traps itself in this crystal, by 0.35 eV, which would lower the zero-phonon line by as much.", "This method gives each carrier all of its band edge's move from r²SCAN to HSE06, or none of it, though a carrier may really take a part. Carriers that several atoms near the defect share are given none, which may leave the calculated state too low at a charge of +3. So the energy at a charge of +3 turns on that, and isn't settled. That leaves the list of stable charges and the level (+3/+2) unsettled.", "The closed shell at a charge of +1 came out unstable beside a stable open one, from whose structure it wasn't started. So a lower form or spin of it may have been missed, and its energy and levels aren't settled. That charge may be the lowest in mid-gap, so the energy there isn't settled.", "N₂ and O₂ are taken as no richer than at 1000 K and 1 bar, and all else is at 0 K. With the Fermi level near enough to the valence-band top its energy is below zero, so it would form until it had pushed the Fermi level back.", "By this method, the last hole at a charge of +3 is bound hardly more deeply, if at all, than one that traps itself in the perfect crystal, which gains 0.35 eV with its self-interaction avoided. So it may belong or pass to the host, and that charge may not be stable. Its structure at a charge of +1 isn't described here, and may differ by bonds that are broken or made. Each charge's spin was chosen at a k-point that splits degenerate levels, and in PBEsol unless another came close there or a triplet was run as above, so a higher one may be the true one. Only the nearest neighbours are listed, so longer bonds may be left out. In such a compound of Nb, HSE06's gap may be too wide as well as too narrow, and the levels' depths err with it. The edges' error also passes into the formation energies of charged states, and of those with a shallow or localised carrier.", "With two or more holes, this defect may have a lower structure than the search found, since the atoms around it can then bond or move in more ways than were tried. So the values that this is likeliest to change aren't given, and the others are for the structures that were found.", "The remaining notes are on the crystal's structure and ground state.", "The crystal's relaxation moved far from the starting structure.", "Its volume ends 17% larger and its cell's c ends 28% longer than in the measured structure from which it began, which is beyond the usual error.", "The crystal lies 19 meV per atom above another structure of this formula, a measured one (COD 1530739) in space group P-1."]}, "run_times": {"this_property": ["Our DFT code, r²SCAN single point (5 atoms, 100 k-points): 6 s on 4 vCPUs (Intel Xeon).", "Our DFT code, HSE06 single point with band energies (5 atoms, 108 k-points, bands at 2 k-points): 11 s on 16 vCPUs (AMD EPYC).", "Our DFT code, r²SCAN single point with band energies (5 atoms, 216 k-points, bands at 4 k-points): 11 s on 4 vCPUs (Intel Xeon).", "Our DFT code, r²SCAN DFPT Γ-point phonons, permittivity and Born charges with their ground state (5 atoms, 100 k-points, further k-points of its own for the field's response): 63 s on 4 vCPUs (Intel Xeon).", "pydefect, finite-size charge corrections, 30 runs: 1 to 5 s each on 4 vCPUs, summing to 66 s.", "Our DFT code, r²SCAN relaxation of a supercell's atoms, to compare its spins, 2 runs (50 atoms, 1 k-point): 49 s (3 steps) and 3.4 min (spin-polarised, 9 steps) on 4 vCPUs (Intel Xeon).", "Our DFT code, r²SCAN single point, 7 runs (50 atoms, 1 k-point): from 12 s to 51 s (spin-polarised) on 4 vCPUs (Intel Xeon), summing to 3.6 min.", "Our DFT code, r²SCAN single point with band energies (5 atoms, 216 k-points, bands at 20 k-points): 18 s on 4 vCPUs (Intel Xeon).", "Its runs, timed or not, include those on the perfect crystal, and any on an element, but not those behind its hull of competing phases."]}}